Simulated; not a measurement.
{"formula": "Eu2Co(SO4)2(TeO3)2", "space_group": "P-1", "property": "plasma frequency and Fermi velocity", "method": {"name": "r²SCAN+U (U = 2.3 eV on Co)", "program": "The DFT code and BoltzTraP2 26.3.1", "known_error": "In our tests on 28 metals, its plasma frequencies missed the measured ones by 13% in the median and were mostly too high, most of all in the magnets Fe and FeSn, at 1.7 and 2.6 times the measured."}, "notes": ["BoltzTraP2 interpolated the bands from 992 irreducible k-points. The sums over the Fermi surface are at 300 K, without spin–orbit coupling. The plasma frequency is Drude's, unscreened. All electrons are taken to have one mean free path λ, which isn't calculated. Correlations that make electrons heavier are left out.", "These figures depend on the U, and this method can leave a real Mott insulator metallic.", "These are the figures of the magnetic order that is given, and can change much with that order.", "The remaining notes are on the crystal's structure and ground state.", "r²SCAN can make the volume of a compound of divalent Eu 5% too small. It also binds trivalent Eu too weakly, by about 0.6 eV for each Eu atom beyond its usual error, in our test against measurement.", "r²SCAN+U can choose the wrong magnetic order, or give one to a crystal that really has none."], "caution": "Some of these results are doubtful; see the notes after them.", "structure": {"cell": {"a": 5.275, "b": 7.947, "c": 8.207, "alpha": 63.31, "beta": 73.28, "gamma": 85.29}, "sites": [["Eu", "2i", 0.0793, 0.252, 0.5137], ["Co", "1a", 0, 0, 0], ["Te", "2i", 0.4872, 0.7291, 0.1559], ["S", "2i", 0.2385, 0.7524, 0.755], ["O", "2i", 0.1105, 0.5913, 0.7593], ["O", "2i", 0.1215, 0.7723, 0.9308], ["O", "2i", 0.1887, 0.9217, 0.5884], ["O", "2i", 0.251, 0.9242, 0.1588], ["O", "2i", 0.2633, 0.5635, 0.3922], ["O", "2i", 0.2746, 0.183, 0.7624], ["O", "2i", 0.4753, 0.2718, 0.2702]], "relaxed_in": "r²SCAN+U (U = 2.3 eV on Co)", "starting_structure": "a calculated one from the Materials Project"}, "values": {"plasma_frequency_eV": 0.39, "rms_fermi_velocity_1e5_m_per_s": 0.47, "resistivity_times_mean_free_path_1e-16_ohm_m2": 192, "lowest_plasma_frequency_eV": 0.14, "highest_plasma_frequency_eV": 0.64, "resistivity_times_mean_free_path_along_best_axis_1e-16_ohm_m2": 86.9, "resistivity_times_mean_free_path_along_worst_axis_1e-16_ohm_m2": 637, "spin_polarisation_of_current_percent": 100}, "ground_state": {"method": "r²SCAN+U", "program": "dft", "energy_above_hull_meV_per_atom": 0, "magnetic_order": "ferromagnetic", "kind_of_order_is_decided_in_this_method": false}, "notes_on_the_results": {"notes": ["The plasma frequency is 0.64 eV at 2° from a, 0.19 at 13° from the normal to the ab plane and 0.14 at 14° from b, with a root mean square of 0.39.", "The resistivity times λ is 86.9 × 10⁻¹⁶ Ω m² at 3° from a, 387 at 12° from the normal to the ab plane and 637 at 14° from b, with a harmonic mean of 192.", "The mean plasma frequency is 0.39 eV for the majority spin and 0.00 eV for the minority spin, which add in squares. In these sums the two spins have 0.37 and 0.00 states per eV and atom. With one relaxation time, the current's spin polarisation is 100%, in favour of the majority spin.", "A plasma frequency under 0.2 eV may be mostly the k-mesh's noise.", "r²SCAN+U puts europium's filled 4f states too high, so the real crystal may be a semiconductor, with no Fermi surface.", "The remaining notes are on the crystal's structure and ground state.", "Its Eu has a moment of about 6 μB, which marks it as trivalent, or nearly so. The real trivalent ion has no moment in its ground state, since its orbital moment, which is left out here, cancels its spin. r²SCAN+U also puts its one empty majority-spin 4f level at or just above the Fermi level, which closes any real gap or makes it far too narrow.", "The magnetic order is undecided, since the lowest states are too close to rank with confidence.", "The ground state's Fermi level lies about 0.2 eV below a gap of about 2.9 eV, with 2 holes between them for every 21 atoms. r²SCAN puts europium's filled 4f states too high, which often closes a gap, and then makes its magnetic order unreliable. In that functional the crystal's electrons nearly fill whole bands, so the real one may well be a semiconductor."]}, "run_times": {"this_property": ["r²SCAN+U single point with band energies, 7 runs (21 atoms, 360 k-points, spin-polarised): from 91 s (bands at 136 k-points) to 2.3 min (bands at 331 k-points) on 16 vCPUs (AMD EPYC), summing to 13 min.", "BoltzTraP2, band interpolation and Boltzmann transport, 3 runs (21 atoms, 4 bands): from 4 s (136 irreducible k-points) to 6 s (992 irreducible k-points) on 4 vCPUs (AMD EPYC), summing to 14 s.", "Together these used 3.5 vCPU-hours."]}}